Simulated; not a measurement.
{"formula": "Pd5Ge", "space_group": "C2/m", "property": "relaxed structure and formation energy", "method": {"name": "r²SCAN", "program": "dft", "known_error": "On alloys and other crystals with few anions or none in our tests, it missed measured formation enthalpies by 0.05 eV per atom and volumes by 1.5% on average. Its competing phases and elements may have used one too. Put on one zero, their energies agreed within 0.13 meV per atom in nine of ten, but about one magnetic run in fifty ended in another state."}, "notes": ["A learned potential took the relaxation's first steps, and DFT finished it. No distortion of lower symmetry was looked for, except any that an order of spins or orbitals brings, so the crystal may be unstable against one.", "The hull is built from a list of measured and predicted phases of these elements, in the same method. Most of those were relaxed by a learned potential and then loosely by DFT, which in a few left the potential's cell as it was.", "In our tests the cohesive energies of 22 transition metals missed by 0.4 eV per atom on average, and a compound carries its elements' errors in proportion.", "The states at the Fermi level are averaged over about 0.1 eV.", "A label such as Pd1 counts that element's sites, in the structure's order.", "The formation energy is relative to fcc Pd (ferromagnetic in r²SCAN, unlike the real metal; the moments lower it by about 10 meV per atom) and diamond Ge."], "structure": {"cell": {"a": 9.028, "b": 4.262, "c": 5.405, "beta": 120.54}, "sites": [["Pd", "2a", 0, 0, 0], ["Pd", "4i", 0.309, 0, 0.6758], ["Pd", "4i", 0.3573, 0, 0.2086], ["Ge", "2c", 0, 0, 0.5]], "relaxed_in": "r²SCAN", "before_relaxation": {"source": "a calculated one from the Alexandria database", "space_group": "C2/m", "cell": {"a": 9.157, "b": 4.332, "c": 5.455, "beta": 121.67}, "sites": [["Pd", "2a", 0, 0, 0], ["Pd", "4i", 0.3097, 0, 0.6752], ["Pd", "4i", 0.3563, 0, 0.2076], ["Ge", "2c", 0, 0, 0.5]]}}, "values": {"formation_energy_eV_per_atom": -0.273, "energy_above_hull_meV_per_atom": 38, "cohesive_energy_eV_per_atom": 4.34, "band_gap_eV": 0.0, "states_at_fermi_level_per_eV_per_atom": 0.54, "unenhanced_sommerfeld_coefficient_mJ_per_K2_per_mol_of_atoms": 1.28, "density_g_per_cm3": 11.21, "volume_Å3_per_atom": 14.93, "magnetic_order": "none", "dimensions_of_bonding": 3, "is_polar": false, "nearest_neighbours_Å": {"Pd–Ge": 2.45}, "neighbours": {"Pd1": "2 Ge at 2.70 Å and 10 Pd (4 at 2.74, 2 at 2.83 and 4 at 2.99 Å)", "Pd2": "1 Ge at 2.45 Å and 9 Pd at 2.68 to 2.85 Å", "Pd3": "2 Ge at 2.57 Å and 11 Pd at 2.68 to 2.99 Å", "Ge": "8 Pd (2 at 2.45, 4 at 2.57 and 2 at 2.70 Å) [cube]"}, "lowest_mixture_of_other_formulas": [{"formula": "Pd9Ge2", "space_group": "Pnma", "share_of_atoms": 0.917, "formation_energy_eV_per_atom": -0.323, "structure_is_by_analogy": true}, {"formula": "Pd", "share_of_atoms": 0.083}], "energy_above_that_mixture_meV_per_atom": 24}, "notes_on_the_results": {"notes": ["The crystal lies 38 meV per atom above another structure of this formula, one from the Materials Project in space group C2/m too but with its atoms arranged differently. That structure has a formation energy of −0.310 eV per atom and 14.9 Å³ per atom, and is listed with 12 atoms in its primitive cell. On its own mesh of k-points, that structure's gap is zero in r²SCAN.", "No lower state came from starting with parallel spins."]}, "run_times": {"relaxation_and_ground_state": ["The learned potential PET-MAD, first guess at the structure, which DFT may not use (6 atoms): 14 s on 4 vCPUs (AMD EPYC).", "r²SCAN single point, 5 runs (6 atoms): from 10 s (384 k-points, light settings) to 21 s (972 k-points) on 4 vCPUs (AMD EPYC), summing to 74 s.", "r²SCAN relaxation, 2 runs (6 atoms): 12 s (420 k-points, 7 steps) and 12 s (972 k-points, 4 steps) on 16 vCPUs (AMD EPYC).", "r²SCAN single point with band energies (6 atoms, 480 k-points, bands at 614 k-points): 15 s on 16 vCPUs (AMD EPYC).", "Together these used 16 vCPU-minutes."]}}